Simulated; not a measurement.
{"formula": "BaSi(PO4)2", "space_group": "C2/m", "property": "dielectric response", "method": {"name": "r²SCAN perturbation theory, at 0 K", "program": "dft", "known_error": "In our tests against measurements, in r²SCAN, electronic permittivities of main-group and closed-shell compounds were typically 4% too high (65 crystals), and static ones under 20 were 4% off (85, mostly measured at room temperature)."}, "notes": ["The indices and the reflectance, at normal incidence, hold well below the gap and above the vibrations, and the polarisability is by Clausius and Mossotti's relation. A single permittivity is a mean over directions, and the single index and the reflectance follow from the mean electronic permittivity. The principal indices are listed lowest first, and the birefringence is their spread.", "Tensors have x along a and y in the plane of a and b, and a Born tensor is that of the atom at its site's listed position, with a row for each direction of the field. An element's sites are numbered in the structure's order.", "The listed frequencies are harmonic, at Γ and transverse, with each degenerate set given once. Stability away from Γ wasn't calculated.", "The remaining notes are on the crystal's structure and ground state.", "The gap in r²SCAN is typically 20 to 30% too narrow, by our tests."], "values": {"static_permittivity": 7.99, "electronic_permittivity": 2.72, "ionic_permittivity": 5.26, "refractive_index": 1.65, "principal_refractive_indices": [1.634, 1.655, 1.662], "birefringence": 0.028, "reflectance_below_the_gap": 0.06, "electronic_polarisability_Å3_per_formula_unit": 13.1, "static_permittivity_tensor": [[7.48, 0, -0.02], [0, 9.35, 0], [-0.02, 0, 7.14]], "electronic_permittivity_tensor": [[2.67, 0, -0.01], [0, 2.74, 0], [-0.01, 0, 2.76]], "born_charges_e": [{"site": "Ba", "mean": 2.71, "tensor": [[2.49, 0, 0.03], [0, 2.62, 0], [-0.19, 0, 3.01]]}, {"site": "Si", "mean": 4.3, "tensor": [[4.49, 0, -0.59], [0, 4.43, 0], [0.51, 0, 3.98]]}, {"site": "P", "mean": 3.57, "tensor": [[3.47, 0, 0.25], [0, 3.71, 0], [-0.13, 0, 3.53]]}, {"site": "O1", "mean": -1.75, "tensor": [[-2.49, 0, -0.81], [0, -1.14, 0], [-0.76, 0, -1.61]]}, {"site": "O2", "mean": -1.67, "tensor": [[-1.55, 0, 0.3], [0, -1.39, 0], [0.37, 0, -2.07]]}, {"site": "O3", "mean": -1.83, "tensor": [[-1.46, -0.67, 0.27], [-0.72, -2.35, 0.37], [0.18, 0.37, -1.67]]}], "infrared_active_frequencies_cm-1": [89, 94, 148, 215, 256, 305, 432, 433, 468, 491, 542, 607, 642, 718, 1000, 1033, 1073, 1156], "permittivity_that_each_adds": [0.66, 1.01, 0.96, 0.08, 0.18, 0.01, 0.88, 0.07, 0.41, 0.01, 0.12, 0.24, 0.01, 0.09, 0.21, 0.06, 0.12, 0.15], "other_optical_frequencies_cm-1": [116, 204, 217, 256, 283, 407, 488, 521, 559, 584, 671, 962, 1023, 1073, 1214], "highest_polar_longitudinal_frequency_cm-1": 1264}, "structure": {"cell": {"a": 7.902, "b": 4.974, "c": 7.658, "beta": 94.73}, "sites": [["Ba", "2a", 0, 0, 0], ["Si", "2c", 0, 0, 0.5], ["P", "4i", 0.3658, 0, 0.6909], ["O", "4i", 0.2171, 0, 0.5524], ["O", "4i", 0.3203, 0, 0.8793], ["O", "8j", 0.0233, 0.2478, 0.3348]], "relaxed_in": "r²SCAN", "starting_structure": "a calculated one from the Open Quantum Materials Database"}, "ground_state": {"method": "r²SCAN", "program": "dft", "energy_above_hull_meV_per_atom": 0, "magnetic_order": "none"}, "notes_on_the_results": {"notes": ["Of the 5.26 that the ions add to the mean permittivity, 1.01 comes from the vibration at 94 cm⁻¹ (kinetic energy 61% Ba and 23% O), 0.96 from that at 148 cm⁻¹ (59% Ba, 29% O and 10% P) and 0.88 from that at 432 cm⁻¹ (49% Si and 45% O). The lowest vibration that adds 0.1 or more is at 89 cm⁻¹ (60% Ba, 22% O and 11% P), and adds 0.66. The polar vibrations' mean frequency, weighted by what each adds and taken over inverse squares, is 144 cm⁻¹.", "The lowest optical vibration's kinetic energy is 60% Ba, 22% O and 11% P, and the highest one's 63% O and 37% P.", "The structure's symmetry forbids piezoelectricity."]}, "run_times": {"this_property": ["r²SCAN DFPT Γ-point phonons, permittivity and Born charges with their ground state (12 atoms, 64 k-points, 64-point k-mesh for the density and further k-points of its own for the field's response): 18 s on 16 vCPUs (AMD EPYC)."]}}